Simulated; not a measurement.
{"formula": "Sn3Ir2S3", "space_group": "R-3", "property": "Mössbauer parameters", "of": {"nucleus": "119Sn"}, "method": {"name": "r²SCAN", "program": "dft", "known_error": "In our tests its isomer shifts missed 27 measured ones by 0.12 mm/s on average, and its splittings were typically a quarter off, and too large for tin(II)."}, "notes": ["The parameters are for atoms at rest. Velocities are for the γ ray of 23.87 keV. The splitting has the sign of eQVzz, for the excited level's tabulated quadrupole moment Q of −132 mb (Stone, IAEA, INDC(NDS)-0833, 2021). A site's number counts its element's sites in the structure's order.", "The isomer shift is against CaSnO₃ or SnO₂, from the density at the nucleus by a straight line that is fitted to the measured shifts of 27 sites. How well it ranks similar crystals hasn't been tested.", "Spin–orbit coupling is left out, which can move the gradients at and beside Sn and Ir. In our tests it moved some heavy elements' by next to nothing, and Bi's in Bi₂Se₃ by over half."], "values": {"sites": {"Sn1": {"isomer_shift_mm_per_s": 2.07, "quadrupole_splitting_mm_per_s": 3.4, "Vzz_1e21_V_per_m2": -39.0, "asymmetry": 0.56, "Vzz_axis": "at 27° to its shortest bond (to Ir)"}, "Sn2": {"isomer_shift_mm_per_s": 2.07, "quadrupole_splitting_mm_per_s": 3.37, "Vzz_1e21_V_per_m2": -38.7, "asymmetry": 0.56, "Vzz_axis": "at 27° to its shortest bond (to Ir)"}}, "mean_isomer_shift_mm_per_s": 2.07}, "structure": {"cell": {"a": 12.376, "c": 15.187}, "sites": [["Sn", "18f", 0.0163, 0.1768, 0.3395], ["Sn", "18f", 0.0587, 0.6008, 0.6031], ["Ir", "6c", 0, 0, 0.2416], ["Ir", "18f", 0, 0.4983, 0.2414], ["S", "18f", 0.0178, 0.1819, 0.8348], ["S", "18f", 0.0517, 0.6002, 0.1002]], "relaxed_in": "r²SCAN", "starting_structure": "a calculated one from the Alexandria database"}, "ground_state": {"method": "r²SCAN", "program": "dft", "energy_above_hull_meV_per_atom": 0, "magnetic_order": "none"}, "notes_on_the_results": {"notes": ["By Löwdin's projections, Sn1's valence shell holds 1.48 s and 2.25 p electrons, of which the p orbital along the axis of Vzz holds 0.99 electrons, and the two across it 0.63 each on average; Sn2's valence shell holds 1.48 s and 2.25 p electrons, of which the p orbital along the axis of Vzz holds 0.99 electrons, and the two across it 0.63 each on average. These counts move charge from anions to cations, so they compare only between sites with like neighbours, and to about 0.03 electron. In our tests such counts followed large changes of a gradient, but not always those of about 10%. In a few test crystals an s electron was worth about +3.6 mm/s of shift, and a p electron −0.4.", "The remaining notes are on the crystal's structure and ground state.", "At its size, the gap in r²SCAN is typically 20 to 40% too narrow, by our tests, and can be under half the real one."]}, "run_times": {"this_property": ["r²SCAN single point with electric field gradients (32 atoms, 54 k-points): 14 s on 16 vCPUs (AMD EPYC).", "r²SCAN single point (32 atoms, 54 k-points): 20 s on 16 vCPUs (AMD EPYC).", "Together these used 9.1 vCPU-minutes."]}}